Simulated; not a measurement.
{"property": "migration barrier, by several methods", "host": "HfO2", "host_structure": "polar orthorhombic", "defect": "interstitial F", "charge": -1, "unpaired_electrons": 0, "definition": "The highest point of the lowest path that was found on which the guest can travel without end in at least one direction, counted from the defect's lowest form (a form is a relaxed local minimum), at a fixed charge and spin. As for diffusion in equilibrium, the path needn't pass through that form, though a guest that starts there has to get out of it first. The guest may take a host atom's site while that atom stays beside it (within 3.3 Å for the lowest form, unless the path has a lower one, and about 4.7 Å on the way, or 0.3 Å more in the larger cell). It leaves out the energy to form the defect, and any trapping at others. That path is r²SCAN's, for travel along [1 0 0]. A rough first look in r²SCAN tried the charges +1 and −1. This one was taken as the lowest of those over part of the gap. It needn't be the stable one at a given Fermi level.", "in_every_method": "The structures are r²SCAN's, in fixed supercells on the host's r²SCAN lattice, and the other methods' values are at those. A method shares the doubts of those that it builds on. There is no zero-point, thermal or spin–orbit term, and the two functionals have no added dispersion term. The values are for supercells with no spin polarisation, and a state with opposite moments on two parts of the defect can be lower. A charged cell has a uniform background, and no correction, which would nearly cancel in a barrier.", "check_against_measurements": "The only measured barriers of interstitials in oxides were of H, Li and He in TiO₂, SnO₂ and In₂O₃. The methods agreed far better with each other than with those. The search can miss a lower form or path, which no later method would mend, and a measured barrier can include trapping or be along a harder direction.", "methods": [{"method": "r²SCAN", "program": "dft", "how": "Plane-wave PAW DFT, on the host's r²SCAN lattice, with the supercell fixed and all atoms free. Forms were relaxed from many starts and joined by climbing-image elastic bands, in r²SCAN at 420 eV, in 96 sites with one mean-value k-point. The search then went on from its low forms and hops in 288 sites with the Γ point. In all it took 146 relaxations and 96 bands in r²SCAN. r²SCAN's barrier is from single points on the deciding structures, at 520 eV with one mean-value k-point. Those runs were made earlier, and aren't among the times below.", "known_error": "It missed 5 measured barriers in oxides by 0.42 eV on average (at worst 1.16 too low).", "barrier_eV": 0.84}, {"method": "HSE06", "program": "dft", "how": "r²SCAN's value, plus the change from r²SCAN to HSE06 in self-consistent single points, in 96 sites at 520 eV with one mean-value k-point.", "known_error": "It missed 5 measured barriers in oxides by 0.44 eV on average (at worst 1.17 too low).", "barrier_eV": 0.84}, {"method": "RPA+ on r²SCAN's orbitals", "program": "dft", "how": "r²SCAN's value, plus the change from r²SCAN to exact exchange with random-phase correlation and a local short-range correction, evaluated once on r²SCAN's orbitals. That is for the whole cell of 96 sites at 500 eV, without the cores' correlation, at the one k-point (½, ½, 0).", "known_error": "It missed 5 measured barriers in oxides by 0.47 eV on average (at worst 1.16 too low). Another k-point moved its change by up to 0.24 eV in a test with a small gap, and by 0.03 or less in four others.", "barrier_eV": 0.84, "each_run_with_its_scf": ["35.4 minutes on 60 vCPUs, with 38 GiB", "41.1 minutes on 60 vCPUs, with 38 GiB"]}, {"method": "RPA+ on HSE06's orbitals", "program": "dft", "how": "HSE06's value, plus the change from HSE06 to exact exchange with random-phase correlation and a local short-range correction, evaluated once on HSE06's orbitals. That is for the whole cell of 96 sites at 500 eV, without the cores' correlation, at the one k-point (½, ½, 0).", "known_error": "It missed 5 measured barriers in oxides by 0.47 eV on average (at worst 1.16 too low). Other k-points moved its change by up to 0.05 eV in five hops in Si and Ge.", "barrier_eV": 0.84, "each_run_with_its_scf": ["76.7 minutes on 60 vCPUs, with 60 GiB", "87.4 minutes on 60 vCPUs, with 60 GiB"]}, {"method": "CCSD(T) embedded in RPA+", "program": "dft", "how": "The value in RPA+ on HSE06's orbitals, plus the change when coupled cluster with singles, doubles and perturbative triples replaces it for a region around the defect, in the same cell and at the same k-point. It keeps about 8 to 11 virtual natural orbitals for each occupied one, with an MP2 correction for more. The rest of the crystal stays in RPA+.", "known_error": "It missed 5 measured barriers in oxides by 0.46 eV on average (at worst 1.13 too low). A larger region or more virtual orbitals moved it by up to 0.03 eV in five simple closed-shell hops.", "why_null": "It wasn't run, since a region of whole shells, with all the nearest neighbours of the atoms that change, would have over about 48 occupied orbitals, the limit that was set for these machines' memory.", "barrier_eV": null}], "structures": {"about": "r²SCAN's places in the smaller cell, in Å, of the atoms near the change, at the minimum and then at the saddle, where like atoms are paired by nearness. The saddle needn't lie beside the minimum, so the arrows needn't show a single hop, and an atom's periodic image may be nearer to the guest than the place that is shown.", "unit_cell_ang": [[5.246, 0.0, 0.0], [0.0, 5.03, 0.0], [0.0, 0.0, 5.059]], "supercell_ang": [[10.493, 0.0, 0.0], [5.246, 10.061, 0.0], [5.246, 0.0, 10.118]], "atoms": ["F 0.00 0.00 0.00 → 0.81 0.71 -0.08", "O 1.25 0.81 -1.77 → 1.06 0.40 -2.26", "Hf 1.77 1.76 -3.52 → 1.75 1.73 -3.61", "Hf 2.01 -0.90 -0.90 → 2.02 -0.90 -0.93", "Hf -0.55 1.78 -1.10 → -0.60 1.88 -1.05", "Hf -0.88 -0.81 1.75 → -0.88 -0.91 1.73", "Hf 1.75 1.77 1.73 → 1.71 1.72 1.67", "O -0.19 1.12 1.99 → -0.22 1.02 1.91", "O 2.51 0.06 0.97 → 2.65 0.00 1.06", "O 0.85 -2.14 0.31 → 0.67 -1.87 0.39", "O -1.52 0.15 -1.82 → -1.39 0.09 -1.54", "Hf -0.89 -0.93 -3.47 → -0.72 -0.81 -3.35", "O -0.01 0.77 -4.21 → -0.02 0.79 -4.38", "O 0.70 2.96 0.30 → 0.64 3.12 0.30", "O 0.52 3.16 -2.24 → 0.53 3.07 -2.26", "O 0.47 -1.89 -2.17 → 0.47 -2.04 -2.13", "O 2.57 0.01 -4.10 → 2.66 0.05 -4.23", "O 3.82 0.04 -1.58 → 3.77 0.07 -1.60", "O 3.14 2.73 -2.23 → 3.10 2.69 -2.25", "O -2.61 0.08 0.91 → -2.59 0.06 0.92", "O -1.88 -2.27 0.35 → -1.95 -2.31 0.36", "O 3.33 2.73 0.32 → 3.30 2.71 0.28", "O -1.90 2.68 0.27 → -1.93 2.71 0.27"]}, "run_times": ["r²SCAN single point, in the DFT code, 2 runs (97 atoms): 20 s each on 16 vCPUs (AMD EPYC).", "HSE06 single point, in the DFT code, 2 runs (97 atoms): 92 s each on 16 vCPUs (AMD EPYC).", "RPA+ single point on r²SCAN's orbitals, in the DFT code, 2 runs (97 atoms): 2,127 to 2,466 s each on 60 vCPUs (AMD EPYC).", "RPA+ single point on HSE06's orbitals, in the DFT code, 2 runs (97 atoms): 4,603 to 5,247 s each on 60 vCPUs (Intel Xeon)."]}